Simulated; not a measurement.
{"formula": "Ba2LaAg5S6", "space_group": "C2/m", "property": "electronic permittivity and Born charges", "method": {"name": "HSE06 perturbation theory, with the ions held, on the structure from r²SCAN", "program": "dft", "known_error": "In our tests of HSE06 on 19 crystals without moments, the electronic permittivity was typically 2% from the measured one, and at worst 35% too low."}, "notes": ["The indices and the reflectance, at normal incidence, hold well below the gap and above the vibrations, and the polarisability is by Clausius and Mossotti's relation. A single permittivity is a mean over directions, and the single index and the reflectance follow from the mean electronic permittivity. The principal indices are listed lowest first, and the birefringence is their spread.", "Tensors have x along a and y in the plane of a and b, and a Born tensor is that of the atom at its site's listed position, with a row for each direction of the field. An element's sites are numbered in the structure's order.", "The structure's stability wasn't tested in HSE06.", "The remaining notes are on the crystal's structure and ground state.", "r²SCAN puts Cu's and Ag's filled d levels too high, so such a compound's gap is typically 0.6 to 1.1 eV too narrow, and can close."], "values": {"electronic_permittivity": 5.98, "refractive_index": 2.44, "principal_refractive_indices": [2.422, 2.424, 2.487], "birefringence": 0.064, "reflectance_below_the_gap": 0.176, "electronic_polarisability_Å3_per_formula_unit": 50.0, "electronic_permittivity_tensor": [[5.92, 0, 0.1], [0, 5.87, 0], [0.1, 0, 6.15]], "born_charges_e": [{"site": "Ag1", "mean": 0.73, "tensor": [[1.01, 0, 0.39], [0, 0.4, 0], [0.11, 0, 0.77]]}, {"site": "Ag2", "mean": 0.91, "tensor": [[0.93, 0, -0.12], [0, 0.98, 0], [-0.07, 0, 0.82]]}, {"site": "Ag3", "mean": 1.13, "tensor": [[0.99, 0, 0.02], [0, 1.2, 0], [0.1, 0, 1.19]]}, {"site": "Ba", "mean": 2.89, "tensor": [[3.14, 0, 0.18], [0, 2.81, 0], [0.19, 0, 2.74]]}, {"site": "La", "mean": 4.0, "tensor": [[2.86, 0, 0.01], [0, 4.42, 0], [-0.02, 0, 4.71]]}, {"site": "S1", "mean": -2.6, "tensor": [[-2.49, 0, 0.16], [0, -2.86, 0], [0.23, 0, -2.45]]}, {"site": "S2", "mean": -2.18, "tensor": [[-2.22, 0, -0.13], [0, -2.13, 0], [-0.07, 0, -2.19]]}, {"site": "S3", "mean": -2.52, "tensor": [[-2.28, 0, -0.31], [0, -2.42, 0], [-0.43, 0, -2.85]]}]}, "structure": {"cell": {"a": 14.029, "b": 4.266, "c": 11.261, "beta": 94.73}, "sites": [["Ag", "2a", 0, 0, 0], ["Ag", "4i", 0.0196, 0, 0.2533], ["Ag", "4i", 0.3562, 0, 0.0358], ["Ba", "4i", 0.2509, 0, 0.709], ["La", "2d", 0, 0.5, 0.5], ["S", "4i", 0.1322, 0, 0.4477], ["S", "4i", 0.1581, 0, 0.0996], ["S", "4i", 0.4141, 0, 0.2574]], "relaxed_in": "r²SCAN", "starting_structure": "a measured one from the Crystallography Open Database"}, "ground_state": {"method": "r²SCAN", "program": "dft", "energy_above_hull_meV_per_atom": 0, "magnetic_order": "none"}, "run_times": {"this_property": ["HSE06 single point (14 atoms, 15 k-points): 50 s on 16 vCPUs (AMD EPYC).", "HSE06 DFPT permittivity and Born charges with their ground state (14 atoms, 15 k-points): 8.0 min on 16 vCPUs (AMD EPYC).", "HSE06 DFPT permittivity and Born charges with their ground state (14 atoms, 60 k-points): 30 min on 32 vCPUs (AMD EPYC).", "r²SCAN DFPT permittivity and Born charges with their ground state, 2 runs (14 atoms): 33 s (15 k-points) and 3.3 min (60 k-points, 288-point k-mesh for the field's response in a reduced basis) on 16 vCPUs (AMD EPYC).", "Together these used 19 vCPU-hours."]}}